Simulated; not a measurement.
{"formula": "Ba3Al2Sb4", "space_group": "C2/m", "property": "Mössbauer parameters", "of": {"nucleus": "121Sb"}, "method": {"name": "r²SCAN+rVV10", "program": "dft", "known_error": "In our tests its isomer shifts missed 16 measured ones by 0.5 mm/s on average, and its quadrupole couplings missed 83 measured ones of various elements, three of them Sb's, by 10% in the median."}, "notes": ["The parameters are for atoms at rest. Velocities are for the γ ray of 37.13 keV. The coupling is eQVzz, for the ground level's tabulated quadrupole moment Q of −543 mb (Stone, IAEA, INDC(NDS)-0833, 2021). A site's number counts its element's sites in the structure's order.", "The isomer shift is against InSb, from the density at the nucleus by a straight line that is fitted to the measured shifts of 16 sites. In our tests that line put InSb itself at +0.47 mm/s, and not at zero. How well it ranks similar crystals hasn't been tested.", "Spin–orbit coupling is left out, which can move the gradients at and beside Sb. In our tests it moved some heavy elements' by next to nothing, and Bi's in Bi₂Se₃ by over half.", "Where the asymmetry is near 1, the signs and Vzz's axis say little."], "caution": "The crystal's structure or ground state is in some doubt; see the notes after the results.", "values": {"sites": {"Sb1": {"isomer_shift_mm_per_s": 0.73, "quadrupole_coupling_mm_per_s": 4.71, "Vzz_1e21_V_per_m2": -10.7, "asymmetry": 0.9, "Vzz_axis": "at 64° to its shortest bond (to Al)"}, "Sb2": {"isomer_shift_mm_per_s": 0.57, "quadrupole_coupling_mm_per_s": -11.41, "Vzz_1e21_V_per_m2": 26.0, "asymmetry": 0.2, "Vzz_axis": "at 12° to its shortest bond (to Al)"}}, "mean_isomer_shift_mm_per_s": 0.65}, "structure": {"cell": {"a": 17.537, "b": 4.533, "c": 8.414, "beta": 110.6}, "sites": [["Ba", "2a", 0, 0, 0], ["Ba", "4i", 0.1274, 0, 0.5461], ["Al", "4i", 0.3287, 0, 0.0253], ["Sb", "4i", 0.2142, 0, 0.1854], ["Sb", "4i", 0.471, 0, 0.2774]], "relaxed_in": "r²SCAN+rVV10", "starting_structure": "a calculated one from the Open Quantum Materials Database"}, "ground_state": {"method": "r²SCAN+rVV10", "program": "dft", "energy_above_hull_meV_per_atom": 43, "magnetic_order": "none"}, "notes_on_the_results": {"notes": ["By Löwdin's projections, Sb1's valence shell holds 1.51 s and 3.78 p electrons, of which the p orbital along the axis of Vzz holds 1.32 electrons, and the two across it 1.23 each on average; Sb2's valence shell holds 1.51 s and 3.81 p electrons, of which the p orbital along the axis of Vzz holds 1.08 electrons, and the two across it 1.36 each on average. These counts move charge from anions to cations, so they compare only between sites with like neighbours, and to about 0.03 electron. In our tests such counts followed large changes of a gradient, but not always those of about 10%. In a few test crystals an s electron was worth about −19 mm/s of shift, and a p electron +1.", "The remaining notes are on the crystal's structure and ground state.", "Another structure of this formula, one built by analogy with a form of Ba₃Al₂As₄, in space group Pnma, lies 40 meV per atom below the crystal.", "The ground state's bands, in r²SCAN+rVV10, touch or overlap only slightly, and that functional can close a real gap."]}, "run_times": {"this_property": ["r²SCAN+rVV10 single point with electric field gradients, 2 runs (9 atoms): 25 s (648 k-points) and 42 s (1,280 k-points) on 16 vCPUs (Intel Xeon).", "r²SCAN+rVV10 single point (9 atoms, 360 k-points): 33 s on 16 vCPUs (Intel Xeon).", "Together these used 27 vCPU-minutes."]}}